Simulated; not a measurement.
{"formula": "Pd5HgSe", "space_group": "P4/mmm", "property": "surface energy and work function", "of": {"face": "(0 0 1)", "termination": "half a plane of Se, with 2 Pd at 1.52 Å beneath it as cut"}, "method": {"name": "r²SCAN on a slab", "program": "dft", "known_error": "In our r²SCAN tests, work functions were 0.2 eV too low on average and up to 0.7 (37 faces of 16 crystals), and five elements' mean surface energies within 21% of measurement; compounds' are untested."}, "notes": ["The surface stress is rough: in our test on one face of a metal, it went from 0.8 to 1.9 N/m with the mesh and the thickness.", "The cut leaves half of one plane on each side, and a face that ends in a whole plane can have very different values.", "The cut breaks 24.5 Pd–Se (2.53 Å) and 12.2 Pd–Pd (3.04 Å) bonds per nm², for the two new faces together.", "The slab is bare and stoichiometric. A learned potential (PET-OMat) chose its cut and starting positions, from which r²SCAN relaxed it. A reconstruction may have been missed, and no other thickness was tried.", "The values leave out spin–orbit coupling."], "values": {"surface_energy_J_per_m2": 0.99, "work_function_eV": 5.23, "tensile_surface_stress_averaged_over_directions_N_per_m": 1.6, "outer_atoms_move_out_from_slab_middle_A": {"Se": -0.28}}, "structure": {"cell": {"a": 4.041, "c": 7.104}, "sites": [["Pd", "1a", 0, 0, 0], ["Pd", "4i", 0, 0.5, 0.2859], ["Hg", "1c", 0.5, 0.5, 0], ["Se", "1b", 0, 0, 0.5]], "relaxed_in": "r²SCAN", "starting_structure": "a calculated one from the Materials Project", "slab": {"atoms": 28, "thickness_A": 14.2, "surface_cell": {"a": 5.71, "b": 5.71, "gamma": 90.0}}}, "ground_state": {"method": "r²SCAN", "program": "dft", "energy_above_hull_meV_per_atom": 0, "magnetic_order": "none"}, "run_times": {"this_property": ["The learned potential PET-OMat, first guess at the structure, which DFT may not use (7 atoms): 10 s on 4 vCPUs (Intel Xeon).", "The learned potential PET-OMat, screening and relaxations of candidate slabs, 3 runs (at most 112 atoms): from 57 s (1 face) to 2.3 min (13 faces) on 16 vCPUs, summing to 4.2 min.", "r²SCAN relaxation in a fixed cell, 5 runs (cell with vacuum): from 16 s (28 atoms, 49 k-points, 4 steps) to 2.5 min (56 atoms, 25 k-points, 5 steps) on 16 vCPUs, summing to 6.7 min.", "r²SCAN single point, 8 runs: from 27 s (14 atoms, 10×10×10 k-mesh) to 1.7 min (28 atoms, 98 k-points, cell with vacuum) on 16 vCPUs, summing to 8.4 min.", "r²SCAN single point, 2 runs (7 atoms): 67 s (1,904 k-points) and 99 s (1,862 k-points) on 4 vCPUs (Intel Xeon).", "Together these used 5.3 vCPU-hours.", "These runs were for 5 cuts of its faces together."]}}